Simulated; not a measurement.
{"property": "adsorption energy", "adsorbate": "N", "adsorbate_name": "nitrogen atom", "adsorbate_formula": "N", "surface": "Co(0001), with a full layer of H in fcc hollows", "series": ["Adsorption of single atoms on Co(0001), with a full layer of H in fcc hollows, changing the element"], "definition": "The energy of the slab with one adsorbate, less those of the relaxed clean slab and the free adsorbate, so that a negative one means binding. It has no zero-point, thermal or spin–orbit term.", "method": "Plane-wave PAW DFT, with a dipole correction and Gaussian smearing of 0.2 eV, extrapolated to none. r²SCAN+rVV10 relaxed the slabs at a cutoff of 570 eV with a shifted 2×2 mesh, and their energies are single points with a shifted 3×3 mesh. rev-vdW-DF2, vdW-DF2 and RPBE each relaxed the lowest structure and its references again, with no search of its own (so a looser form may be lower in it) and with the slab scaled to its own lattice, at 510 eV (570 for vdW-DF2). The free adsorbate is in a box, at Γ with 0.01 eV of smearing. The DFT code's cutoffs are the middle of a smooth edge, and its single points have its search for lower electronic states. Its runs with the adsorbate are spin-polarised, with a free moment.", "slab": "The slab was cut from the bulk crystal, with 4 atomic layers. The lowest 2 are held at the bulk's places. Its cell has 64 Co and 16 H, and one adsorbate on one side, which is 1.19 per nm².", "search": "The learned potential PET-MAD with D3 and another learned potential proposed poses from 128 starts and 8 further moves. DFT took a few steps in 10 trials, and went on to relax 2. The search didn't look for reactions with the surface or for sites beneath it, which may lie lower. Starts were put in contact, so a barrier may lie between the gas and a structure here.", "known_errors": "This sort of face wasn't checked against measurements. On others r²SCAN+rVV10 mostly bound small adsorbates too strongly, with mean errors of 23% for atoms, radicals and CO on bare metals, 31% for other molecules there and 41% on bare conducting compounds. Against the RPA on its own structures, on Cu, Ru, Mo and TiN, r²SCAN+rVV10 bound molecules more strongly by 0.42 eV on average (44%, in 38 cases), and atoms and radicals by 0.45 eV (12%, in 17). rev-vdW-DF2 did so by 21% and 13%. In 70 random cases, two searches that were at least as thorough as this one differed by over 0.05 eV in five (by up to 1.2 eV, or about 50%), and in a sixth only one of them found a minimum with the molecule whole. So a lower structure is missed in a few per cent or more. In 25 cases, 1.3 to 2 times the area moved the energy by 0.02 eV on average (1%), and 0.19 at most. On ten metallic faces two more held layers moved CO's and O's energies by 0.06 eV on average (2%), and by 0.13 at most.", "adsorption_energy_eV": {"r²SCAN+rVV10": -3.43, "rev-vdW-DF2": -4.18, "vdW-DF2": -3.62, "RPBE": -3.63}, "the_same_from_half_of_N2_eV": {"r²SCAN+rVV10": 1.37, "rev-vdW-DF2": 0.98, "vdW-DF2": 1.5, "RPBE": 1.44}, "lower_product_from_another_start": {"about": "So in r²SCAN+rVV10 the whole adsorbate is at best metastable. The barrier to this wasn't calculated and may be high, and other products may lie lower.", "binding": "It has become NH (with H from the slab, bonded to the surface's Co). Within the slab 3 Co–H bonds opened.", "energy_from_the_same_zero_eV": {"r²SCAN+rVV10": -4.75, "rev-vdW-DF2": -5.33, "vdW-DF2": -4.95, "RPBE": -4.78}}, "in_r²SCAN+rVV10": {"geometry": {"about": "A bond here is a distance within 0.4 Å of the sum of two covalent radii, or 0.3 Å with H.", "binding": "It is bonded to 3 Co of the surface, in a hollow with an atom of the next layer beneath it. Within the slab 3 Co–H bonds formed.", "bonds_to_the_surface": {"adsorbate N to surface Co (which had 3 H among its neighbours)": {"ang": [1.77, 1.77, 1.77], "bond_index_ICOBI": [0.72, 0.71, 0.71]}}, "height_of_its_lowest_N_over_the_outermost_Co_ang": 1.21, "largest_move_in_the_slab_but_for_H_ang": {"Co": 0.13}, "shortest_distance_to_its_periodic_images_ang": 9.85}, "parts_of_the_energy_eV": {"straining_the_slab": 0.99, "joining_the_two_in_those_shapes": -4.42}, "rVV10's_term_within_the_whole_eV": -0.13, "bader_charges_e": {"net_on_the_adsorbate's_atoms": -0.78, "at_its_closest_bonds_before_and_after": {"surface Co (which had 3 H among its neighbours)": [0.28, 0.42]}}, "work_function_clean_and_covered_eV": [4.83, 5.05], "d_band_centre_of_the_clean_site_from_the_fermi_level_eV": {"Co": -2.04}, "moments_muB": {"free_adsorbate": 3.0, "clean_slab": 113.7, "slab_with_the_adsorbate": 110.46, "of_which_on_the_adsorbate_by_hirshfeld": -0.06, "sum_of_the_slab's_atoms'_sizes_clean_and_covered": [113.7, 110.6]}, "vibrations": {"about": "Harmonic and unscaled. The slab is fixed but for atoms bonded to the adsorbate (unless 6.5 or more times as heavy as their partner), so some modes are partly the slab's. The zero-point change is with all of it fixed. The adsorbed list has only modes with over 12% of their kinetic energy on the adsorbate. Modes against the surface are rough, and those under 100 cm⁻¹ aren't listed.", "adsorbed_per_cm": [661], "change_of_zero_point_energy_on_adsorption_eV": 0.1}, "structure": {"about": "In Å, from the slab's nearest atom, with z along the outward normal.", "cell_ang": [[9.853, 0.0, 0.0], [-4.927, 8.533, 0.0], [0.0, 0.0, 24.0]], "adsorbate": ["N 1.21 -0.70 1.10"], "nearest_atoms_of_the_slab": ["Co 0.00 0.00 0.00", "Co 2.41 0.01 0.00", "Co 1.20 -2.09 0.00", "H 1.22 -0.70 -1.19", "H 3.68 -0.67 0.78", "H 2.42 -2.85 0.78", "H -0.05 1.44 0.78", "H -1.27 -0.68 0.78", "H -0.01 -2.85 0.79", "H 2.47 1.43 0.79", "Co 1.21 2.20 -0.17", "Co -1.30 -2.15 -0.17", "Co 3.72 -2.15 -0.17", "Co 1.21 0.76 -2.15", "Co -0.05 -1.42 -2.15", "Co 2.47 -1.43 -2.14"]}}, "as_the_other_functionals_relaxed_it": {"rev-vdW-DF2": {"lattice_longer_by_percent": 0.4, "bond_from_its_N_to_Co_ang": 1.77}, "vdW-DF2": {"lattice_longer_by_percent": 3.6, "bond_from_its_N_to_Co_ang": 1.79}, "RPBE": {"lattice_longer_by_percent": 2.0, "bond_from_its_N_to_Co_ang": 1.79}}, "orbital_levels_from_the_vacuum_eV": {"about": "An empty level within 1.2 eV of the vacuum is left out.", "r²SCAN+rVV10": {"free_adsorbate": {"highest_filled": -8.85, "lowest_empty": -3.11}}}, "runs_below": "They are those on the slab with its adsorbate, and any that ran out of memory. The references' had like inputs, and are left out with their warnings. The first steps were stopped after six on purpose, which the DFT code can call a failure.", "run_times": ["relaxations with a learned potential, and not DFT (81 atoms): 3 s on one shared H100.", "search for poses with the learned potential PET-MAD-S 1.6.0 and D3 (81 atoms): 416 s on 16 vCPUs (Intel Xeon).", "r²SCAN+rVV10 first steps from several poses in the DFT code, 3 runs (81 atoms): 865 to 3,130 s each on 8 vCPUs (AMD EPYC, Intel Xeon).", "r²SCAN+rVV10 forces at displaced structures, for vibrations, in the DFT code (81 atoms): 4,389 s on 8 vCPUs (Intel Xeon).", "r²SCAN+rVV10 single point, 2 runs (81 atoms): 898 to 1,173 s each on 16 vCPUs (Intel Xeon).", "rev-vdW-DF2 relaxation, 2 runs (81 atoms): 161 to 227 s each on 8 vCPUs (Intel Xeon).", "rev-vdW-DF2 single point, 2 runs (81 atoms): 141 to 156 s each on 16 vCPUs (AMD EPYC).", "vdW-DF2 relaxation, 2 runs (81 atoms): 209 to 466 s each on 8 vCPUs (Intel Xeon).", "vdW-DF2 single point, 2 runs (81 atoms): 259 to 430 s each on 16 vCPUs (AMD EPYC, Intel Xeon).", "RPBE relaxation, 2 runs (81 atoms): 89 to 320 s each on 8 vCPUs (AMD EPYC, Intel Xeon).", "RPBE single point, 2 runs (81 atoms): 137 to 181 s each on 16 vCPUs (AMD EPYC)."]}